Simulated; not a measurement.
{"film": "amorphous In–Ga oxide (In:Ga = 1:2)", "defect": "an oxygen vacancy", "method": "Plane-wave PAW DFT in VASP 6.6.1, with the potentials In_d, Ga_d_GW, Zn, O and H, at 450 eV, in a periodic amorphous cell of about 72 metal atoms, made self-consistent at the one k-point (¼, ¼, ¼). Each run begins with a rough one in PBEsol, which in a charged cell gives a BRMIX warning, as it starts from neutral atoms. Every run is a single point at a structure that r²SCAN relaxed in our DFT code, in a cell that a learned potential had quenched. A defect's structure is a minimum from a search about one site. It needn't be the lowest there, nor its charge the stable one. The cell has one defect for about 100 O, and a uniform background cancels any charge. Its O are matched to the perfect film's by the least movement, which also names any vacant site, and a distance from the defect is from the nearest of that site and its H. r²SCAN and LAK are meta-GGAs, and HSE06 is a screened hybrid. A quadrupole coupling, as NMR sees it, is C_Q = eQV_zz/h, where V_zz is the largest principal value in size of the electric field gradient at the nucleus, with the atoms at rest and no spin. η is that tensor's asymmetry, from 0 to 1, and near 1 the sign of C_Q means little. Q is 2.85783 for ²H, −25.58 for ¹⁷O, 772 for ¹¹⁵In, 107 for ⁷¹Ga and 122 for ⁶⁷Zn, in mb (Pyykkö, Mol. Phys. 116, 1328, 2018), the last good to 8%. The cores are frozen, so their polarisation is left out. The atoms described are any H, any hydroxyl's O, the nearest metal to any H on metal and, where electrons are trapped, the nearby metal or pair of metals whose spheres gain most s electrons in r²SCAN. Beside an H, those must also match the metals that hold the electrons in our DFT code. If that leaves no O or no metal, the most changed one is added, which is that within 4 Å whose 1s level the defect moves most, up or down. In, Ga and Zn count as bonded to O within 2.65, 2.35 and 2.5 Å, and to H within 2.45, 2.2 and 2.25, and H to O within 1.3.", "film's_making": "The film is modelled by 8 cubic, periodic and stoichiometric cells of 180 atoms, with no surface and no hydrogen of their own. A learned potential cooled each from a melt, at 10 K/ps from 1,900 to 700 K, at no pressure. r²SCAN relaxed the cells to zero pressure, though a cube keeps a shear stress of about 1 GPa, and aged them: it put a vacancy (neutral, and +2) or a proton at each O, or a hydride beside each metal atom, relaxed, undid that and relaxed again, and kept any form that was over 0.04 eV lower with no O–O or metal–metal bond. A wider search can still find lower ones. A sputtered or ALD film isn't made so, and its structure may differ.", "known_errors": "Against PySCF's r²SCAN with all electrons in 11 small molecules, the gradients at In, Ga and Zn were on average 10 to 12% too small with the usual potentials, and 2 to 4% with semicore ones, which free the next s and p shells. With either they were about 4% too small at O, and 3% too large at H. In four cells of amorphous InGaZnO₄, semicore potentials raised In's by 10%, Ga's by 9% and Zn's by 4%. No value here is corrected for that. In five defects' cells with the usual potentials, a cutoff of 600 eV or four k-points moved an element's in r²SCAN by under 1% on average. No larger cell was tried, and no second code has repeated a film.", "lab_check": "Against seven measured couplings of Zn, Ga and O in crystalline oxides and hydroxides, r²SCAN's median miss was 20%, which misses our bar of 15%, LAK's 20% and HSE06's 18%. r²SCAN's were 20 to 26% too small at three Ga, 43% at the one Zn, and up to 17% too large at three O. With semicore potentials, which we tried afterwards, its median miss was 18%. We found none at In or H, or in a film.", "series": "Quadrupole couplings: oxygen vacancies in amorphous In–Ga oxide (In:Ga = 1:2)", "cell": {"name": "cell 5, site 73", "atoms_with_no_defect": "In24 Ga48 O108", "side_Å": 13.04, "film's_density_g/cm³": 5.82}, "charge": "0", "metals_about_the_vacant_site_in_the_perfect_film": "In2Ga", "atoms_within_4_Å_of_the_defect_or_described_below,_by_their_numbers_in_this_cell,_xyz_in_Å": "the vacant site: 0.00 0.00 0.00; O 96: 1.12 0.04 1.07; Ga 40: -0.50 0.29 -1.53; In 1: -1.32 0.31 0.98; In 4: 1.58 -2.07 0.62; O 113: -1.90 -1.08 -1.68; O 98: 0.74 -0.45 -2.63; In 6: 2.19 1.85 0.37; O 95: -1.54 2.57 1.13; O 119: 0.62 -2.86 -1.39; O 137: -2.48 -1.66 1.31; O 155: 2.99 -1.21 -0.65; O 129: 1.89 2.06 -1.76; O 103: -1.84 1.50 -2.41; Ga 48: 1.75 0.14 2.91; O 157: 0.04 -3.08 1.59; O 116: -3.28 1.15 -0.38; Ga 42: -0.97 -2.47 -2.42; O 139: 0.04 -0.37 3.65; Ga 31: -2.34 2.78 -0.62; O 166: 1.91 2.02 2.53; O 109: -2.81 0.63 2.48; O 177: 2.08 -1.76 2.78; Ga 50: -3.30 0.15 -2.07; Ga 55: -0.24 -2.24 3.27", "nuclei": [{"nucleus": "¹⁷O of atom 96", "is": "the most changed O within 4 Å", "neighbours_(and_how_many_O_each_metal_has)": "Ga at 1.94 Å (5 O), In at 2.20 Å (6 O), In at 2.22 Å (5 O), In at 2.46 Å (5 O)", "from_the_defect_Å": 1.55, "in_the_perfect_film": "Ga at 1.82 Å (5 O), Ga at 1.97 Å (5 O), In at 2.09 Å (5 O)", "moved_from_there_Å": 1.32, "in_the_perfect_film_in_r²SCAN": {"C_Q_MHz": 3.72, "η": 0.62}, "C_Q_MHz": {"r²SCAN": -2.11, "LAK": -2.03, "HSE06": -2.3}, "η": {"r²SCAN": 0.2, "LAK": 0.21, "HSE06": 0.22}}, {"nucleus": "⁷¹Ga of atom 40", "is": "a metal with a share of the trapped electrons", "neighbours": "O at 1.82, 1.96 and 2.01 Å; nearest metal In at 2.64 Å", "from_the_defect_Å": 1.63, "in_the_perfect_film": "O at 1.79, 1.83, 1.90 and 1.92 Å; nearest metal Ga at 2.88 Å", "moved_from_there_Å": 0.27, "s_electrons_gained_in_r²SCAN": 0.12, "in_the_perfect_film_in_r²SCAN": {"C_Q_MHz": 21.0, "η": 0.52}, "C_Q_MHz": {"r²SCAN": -28.9, "LAK": -30.7, "HSE06": -30.2}, "η": {"r²SCAN": 0.65, "LAK": 0.63, "HSE06": 0.63}}, {"nucleus": "¹¹⁵In of atom 1", "is": "a metal with a share of the trapped electrons", "neighbours": "O at 2.13, 2.27, 2.31, 2.46 and 2.53 Å; nearest metal Ga at 2.64 Å", "from_the_defect_Å": 1.68, "in_the_perfect_film": "O at 2.06, 2.09, 2.13, 2.16 and 2.29 Å; nearest metal Ga at 3.04 Å", "moved_from_there_Å": 0.53, "s_electrons_gained_in_r²SCAN": 0.12, "in_the_perfect_film_in_r²SCAN": {"C_Q_MHz": -255, "η": 0.37}, "C_Q_MHz": {"r²SCAN": -386, "LAK": -392, "HSE06": -414}, "η": {"r²SCAN": 0.55, "LAK": 0.53, "HSE06": 0.54}}], "other_atoms_within_4_Å": {"columns": "the atom (and its neighbours), its distance from the defect in Å, C_Q in MHz in the perfect film in r²SCAN, the same here in r²SCAN, LAK and HSE06, and η here in r²SCAN", "rows": ["In 4 (6 O, was 5 O) 2.67 178 -316 -313 -334 0.39", "O 113 (Ga3) 2.76 4.93 -4.53 -4.31 -4.73 0.96", "O 98 (In2Ga) 2.77 5.81 5.42 5.14 5.61 0.92", "In 6 (5 O) 2.89 327 194 191 201 0.86", "O 95 (In2Ga2, was In2Ga) 3.20 4.27 2.64 2.51 2.85 0.55", "O 119 (In2Ga2, was InGa2) 3.24 4.91 -3.03 -2.91 -3.12 0.90", "O 137 (InGa2) 3.26 6.50 6.17 5.87 6.32 0.27", "O 155 (In2Ga) 3.29 4.99 5.78 5.46 6.00 0.62", "O 129 (InGa2) 3.30 5.52 5.97 5.74 6.12 0.35", "O 103 (Ga4) 3.39 -3.10 2.26 2.13 2.30 0.79", "Ga 48 (5 O) 3.40 -7.9 16.6 16.7 17.0 0.62", "O 157 (In2Ga) 3.47 6.05 6.14 5.77 6.35 0.25", "O 116 (InGa3, was Ga3) 3.50 3.29 3.10 2.98 3.24 0.43", "Ga 42 (4 O) 3.59 -8.0 -6.8 -6.8 -7.1 0.13", "O 139 (InGa2, was In2Ga) 3.66 5.89 -4.84 -4.69 -4.94 0.91", "Ga 31 (5 O) 3.69 22.1 23.1 23.3 23.8 0.91", "O 166 (InGa2) 3.76 5.85 5.30 4.93 5.50 0.42", "O 109 (InGa2) 3.80 4.00 4.96 4.67 5.12 0.33", "O 177 (InGa2, was Ga3) 3.89 5.13 -3.96 -3.79 -4.07 0.98", "Ga 50 (5 O) 3.90 24.9 19.2 19.3 19.5 0.29", "Ga 55 (4 O) 3.97 23.4 13.2 13.4 13.9 0.37"]}, "run_times": ["r²SCAN ground state, with core levels and field gradients, in VASP, 2 runs (179 to 180 atoms): 662 to 829 s each on 16 vCPUs (AMD EPYC, Intel Xeon).", "LAK ground state, with core levels and field gradients, in VASP (179 atoms): 910 s on 16 vCPUs (AMD EPYC).", "HSE06 ground state, with core levels and field gradients, in VASP (179 atoms): 3,701 s on 16 vCPUs (AMD EPYC)."]}